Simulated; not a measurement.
{"formula": "CaLa2YTe4", "space_group": "P2/m", "property": "Bader charges", "method": {"name": "r²SCAN+rVV10, with Bader's analysis of the density", "program": "our DFT code", "known_error": "In our tests on over 100 crystals, our DFT code's and VASP's mean charges of an element differed by 0.01 e in the median, and by about 0.3 e at most, in perchlorates, where our DFT code's match a calculation with all the electrons."}, "notes": ["A Bader charge is not an oxidation state: in a salt it's usually smaller, and in an alloy it also counts how the atoms share the space.", "Our own script averages the atoms' charges, and gives any maximum of the density on a bond between two like atoms of a non-metal or metalloid to those atoms.", "Electrons between the atoms, as in an electride, count as an atom's unless the density has a maximum there.", "The values leave out spin–orbit coupling."], "values": {"mean_charges_e": {"Ca": 1.41, "La": 1.48, "Y": 1.7, "Te": -1.52}, "mean_basin_volumes_Å3": {"Ca": 14.3, "La": 25.0, "Y": 17.5, "Te": 43.3}}, "structure": {"cell": {"a": 7.74, "b": 4.45, "c": 7.825, "beta": 108.9}, "sites": [["Ca", "1a", 0, 0, 0], ["La", "1f", 0, 0.5, 0.5], ["La", "1g", 0.5, 0, 0.5], ["Y", "1e", 0.5, 0.5, 0], ["Te", "2m", 0.2566, 0, 0.766], ["Te", "2n", 0.2468, 0.5, 0.2351]], "relaxed_in": "r²SCAN+rVV10", "starting_structure": "a calculated one from the Alexandria database"}, "ground_state": {"method": "r²SCAN+rVV10", "program": "our DFT code", "energy_above_hull_meV_per_atom": 27, "magnetic_order": "none"}, "run_times": {"this_property": ["Our DFT code, r²SCAN+rVV10 single point with Bader charges (8 atoms, 336 k-points): 20 s on 16 vCPUs (AMD EPYC)."]}}